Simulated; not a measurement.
{"formula": "Nb14MoRh", "space_group": "P4/mmm", "property": "electric field gradients and quadrupole couplings", "method": {"name": "r²SCAN", "program": "dft", "known_error": "In our tests on 74 crystals, 83 quadrupole couplings of various elements lay typically 10% from the measured ones, and within 25% four times in five, though small ones can be far off."}, "caution": "Some of these results are doubtful; see the notes after them.", "values": {"sites": null}, "structure": {"cell": {"a": 6.529, "c": 6.565}, "sites": [["Nb", "1a", 0, 0, 0], ["Nb", "1c", 0.5, 0.5, 0], ["Nb", "2e", 0, 0.5, 0.5], ["Nb", "2f", 0, 0.5, 0], ["Nb", "8r", 0.2491, 0.2491, 0.254], ["Mo", "1b", 0, 0, 0.5], ["Rh", "1d", 0.5, 0.5, 0.5]], "relaxed_in": "r²SCAN", "starting_structure": "a calculated one from the Alexandria database"}, "ground_state": {"method": "r²SCAN", "program": "dft", "energy_above_hull_meV_per_atom": 3, "magnetic_order": "none"}, "notes_on_the_results": {"notes": ["The gradients are for atoms at rest. Vzz is the tensor's principal value of largest size, in 10²¹ V/m², and η its asymmetry. C_Q is the size of eQVzz/h, for ⁹³Nb, which has spin 9/2 and Q = −320 mb (Stone, IAEA, INDC(NDS)-0833, 2021). A site's number counts its element's sites in the structure's order. None is given as a value, since a gradient at Nb didn't settle.", "The gradient at Nb1 didn't settle, since its Vzz of about +0.39 changes by 0.14 on a coarser mesh of k-points.", "At Nb2, Vzz = +7.13 along c and η = 0, so ⁹³Nb has C_Q = 55.2 MHz and its highest NQR line at 9.20 MHz.", "At Nb3, Vzz = +7.34 at right angles to c and η = 0.01, so ⁹³Nb has C_Q = 56.8 MHz and its highest NQR line at 9.46 MHz. A coarser mesh of k-points changes it by 9%.", "The gradient at Nb4 didn't settle, since its Vzz of about −0.32 changes by 0.29 on a coarser mesh of k-points.", "At Nb5, Vzz = ±1.48 and η = 0.99, so ⁹³Nb has C_Q = 11.5 MHz and its highest NQR line at 1.75 MHz. A coarser mesh of k-points changes it by 22%.", "By Löwdin's projections, Nb2's d orbitals hold 4.40 electrons, and dxy + dx²−y² − (dxz + dyz)/2 − dz² is 0.00, with z along the axis of Vzz; Nb3's d orbitals hold 4.43 electrons, and dxy + dx²−y² − (dxz + dyz)/2 − dz² is +0.02, with z along the axis of Vzz; Nb5's d orbitals hold 4.30 electrons, and dxy + dx²−y² − (dxz + dyz)/2 − dz² is −0.08, with z along the axis of Vzz. These counts move charge from anions to cations, so they compare only between sites with like neighbours, and to about 0.03 electron. A positive imbalance makes Vzz more positive, but uneven p orbitals, which aren't counted, often outweigh it.", "Vzz at other sites: Mo −0.11, Rh +0.14. Vzz at Mo and Rh is unsure, since it changes much with the k-points.", "At another element's site that isn't called unsure, a coarser mesh of k-points may change the gradient by up to a quarter, or by 0.04 × 10²¹ V/m² where it is small."]}, "run_times": {"this_property": ["r²SCAN single point with electric field gradients (16 atoms, 686 k-points): 15 s on 16 vCPUs (AMD EPYC).", "r²SCAN single point with electric field gradients (16 atoms, 320 k-points): 30 s on 4 vCPUs (AMD EPYC).", "r²SCAN single point (16 atoms, 700 k-points): 23 s on 16 vCPUs (AMD EPYC).", "Together these used 12 vCPU-minutes."]}}